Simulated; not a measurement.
{"formula": "ZrCrFe", "space_group": "Amm2", "property": "Bader charges", "method": {"name": "r²SCAN, with Bader's analysis of the density", "program": "our DFT code", "known_error": "In our tests on over 100 crystals, our DFT code's and VASP's mean charges of an element differed by 0.01 e in the median, and by about 0.3 e at most, in perchlorates, where our DFT code's match a calculation with all the electrons."}, "notes": ["Sites are numbered by element in the order of the structure's list, and are given only where an element's atoms differ by 0.05 e or more.", "A Bader charge is not an oxidation state: in a salt it's usually smaller, and in an alloy it also counts how the atoms share the space.", "Our own script averages the atoms' charges, and gives any maximum of the density on a bond between two like atoms of a non-metal or metalloid to those atoms.", "Electrons between the atoms, as in an electride, count as an atom's unless the density has a maximum there.", "The remaining notes are on the crystal's structure and ground state.", "r²SCAN puts the magnetic metals Cr, Fe and Co too low in energy beside many of their compounds, so one that has been made can seem unstable, most of all where that element is among its competing phases.", "r²SCAN can give a metal moments that are too large, or that the real one lacks, and can choose the wrong order."], "structure": {"cell": {"a": 8.274, "b": 5.215, "c": 8.739}, "sites": [["Zr", "4c", 0.1904, 0, 0], ["Zr", "4c", 0.3159, 0, 0.3351], ["Cr", "2a", 0, 0, 0.4776], ["Cr", "2b", 0.5, 0, 0.8294], ["Cr", "4d", 0, 0.2535, 0.2384], ["Fe", "4c", 0.253, 0, 0.6644], ["Fe", "4e", 0.5, 0.2466, 0.0791]], "relaxed_in": "r²SCAN", "starting_structure": "a calculated one from the Materials Project"}, "values": {"mean_charges_e": {"Zr": 1.22, "Cr": -0.37, "Fe": -0.85}, "charges_of_unlike_sites_e": {"Cr1": -0.5, "Cr2": -0.19, "Cr3": -0.4, "Fe1": -0.92, "Fe2": -0.79}, "mean_basin_volumes_Å3": {"Zr": 15.2, "Cr": 15.5, "Fe": 16.4}}, "ground_state": {"method": "r²SCAN", "program": "our DFT code", "energy_above_hull_meV_per_atom": 122, "magnetic_order": "ferrimagnetic"}, "run_times": {"this_property": ["Our DFT code, r²SCAN single point with Bader charges (12 atoms, 500 k-points, spin-polarised): 1.7 min on 16 vCPUs (AMD EPYC)."]}}